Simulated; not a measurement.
{"film": "amorphous In–Ga–Zn oxide (In:Ga:Zn = 5:1:3)", "defect": "one added H", "method": "Plane-wave PAW DFT in VASP 6.6.1, with the potentials In_d, Ga_d_GW, Zn, O and H, at 450 eV, in a periodic amorphous cell of about 72 metal atoms, made self-consistent at the one k-point (¼, ¼, ¼). Each run begins with a rough one in PBEsol, which in a charged cell gives a BRMIX warning, as it starts from neutral atoms. Every run is a single point at a structure that r²SCAN relaxed in our DFT code, in a cell that a learned potential had quenched. A defect's structure is a minimum from a search about one site. It needn't be the lowest there, nor its charge the stable one. The cell has one defect for about 100 O, and a uniform background cancels any charge. Its O are matched to the perfect film's by the least movement, which also names any vacant site, and a distance from the defect is from the nearest of that site and its H. r²SCAN and LAK are meta-GGAs, and HSE06 is a screened hybrid. A quadrupole coupling, as NMR sees it, is C_Q = eQV_zz/h, where V_zz is the largest principal value in size of the electric field gradient at the nucleus, with the atoms at rest and no spin. η is that tensor's asymmetry, from 0 to 1, and near 1 the sign of C_Q means little. Q is 2.85783 for ²H, −25.58 for ¹⁷O, 772 for ¹¹⁵In, 107 for ⁷¹Ga and 122 for ⁶⁷Zn, in mb (Pyykkö, Mol. Phys. 116, 1328, 2018), the last good to 8%. The cores are frozen, so their polarisation is left out. The atoms described are any H, any hydroxyl's O, the nearest metal to any H on metal and, where electrons are trapped, the nearby metal or pair of metals whose spheres gain most s electrons in r²SCAN. Beside an H, those must also match the metals that hold the electrons in our DFT code. If that leaves no O or no metal, the most changed one is added, which is that within 4 Å whose 1s level the defect moves most, up or down. In, Ga and Zn count as bonded to O within 2.65, 2.35 and 2.5 Å, and to H within 2.45, 2.2 and 2.25, and H to O within 1.3.", "film's_making": "The film is modelled by 6 cubic, periodic and stoichiometric cells of 168 atoms, with no surface and no hydrogen of their own. A learned potential cooled each from a melt, at 10 K/ps from 1,900 to 700 K, at no pressure. 2 more of this film's cells were dropped for beginning to crystallise. r²SCAN relaxed the cells to zero pressure, though a cube keeps a shear stress of about 1 GPa, and aged them: it put a vacancy (neutral, and +2) or a proton at each O, or a hydride beside each metal atom, relaxed, undid that and relaxed again, and kept any form that was over 0.04 eV lower with no O–O or metal–metal bond. A wider search can still find lower ones. A sputtered or ALD film isn't made so, and its structure may differ.", "known_errors": "Against PySCF's r²SCAN with all electrons in 11 small molecules, the gradients at In, Ga and Zn were on average 10 to 12% too small with the usual potentials, and 2 to 4% with semicore ones, which free the next s and p shells. With either they were about 4% too small at O, and 3% too large at H. In four cells of amorphous InGaZnO₄, semicore potentials raised In's by 10%, Ga's by 9% and Zn's by 4%. No value here is corrected for that. In five defects' cells with the usual potentials, a cutoff of 600 eV or four k-points moved an element's in r²SCAN by under 1% on average. No larger cell was tried, and no second code has repeated a film.", "lab_check": "Against seven measured couplings of Zn, Ga and O in crystalline oxides and hydroxides, r²SCAN's median miss was 20%, which misses our bar of 15%, LAK's 20% and HSE06's 18%. r²SCAN's were 20 to 26% too small at three Ga, 43% at the one Zn, and up to 17% too large at three O. With semicore potentials, which we tried afterwards, its median miss was 18%. We found none at In or H, or in a film.", "series": "Quadrupole couplings: added H atoms in amorphous In–Ga–Zn oxide (In:Ga:Zn = 5:1:3)", "cell": {"name": "cell 4, site 115", "atoms_with_no_defect": "In40 Ga8 Zn24 O96", "side_Å": 13.02, "film's_density_g/cm³": 6.31}, "charge": "−1", "hydrogen_is": "a hydroxyl", "atoms_within_4_Å_of_the_defect_or_described_below,_by_their_numbers_in_this_cell,_xyz_in_Å": "H 168: 0.00 0.00 0.00; O 153: -0.37 0.67 0.65; O 80: 0.75 -0.73 -1.29; Zn 66: 0.73 2.34 1.06; O 122: -1.15 -2.48 -0.06; In 22: -2.00 1.94 -0.24; In 19: 2.67 0.14 -0.93; In 27: -1.20 0.04 2.56; Zn 49: 0.86 -2.63 -0.71; In 30: 0.21 0.46 -2.95; O 111: 2.53 1.84 0.46; O 97: -2.92 0.33 -1.19; O 115: 1.69 0.08 2.76; Zn 60: -2.97 -1.38 -0.31; O 114: -2.72 -1.06 1.67; O 113: -1.03 2.17 -2.46; O 159: -0.60 3.44 0.18; O 139: 2.16 1.31 -2.55; O 164: -0.45 -1.92 3.03; O 143: -2.37 1.90 2.03; In 17: 1.66 -1.98 2.70; O 83: 1.53 -3.37 1.07; Zn 71: 4.22 -1.78 -0.24", "about_this_form": ["In r²SCAN this form's highest filled level lies over the conduction edge or within 0.3 eV of it, so in a larger cell the band may take its electrons.", "Its H is bonded as at charge +1, and metals nearby trap the two further electrons. Except in Ga-rich films with no In, such forms nearly always lie over their site's form at +1 in HSE06, even with the Fermi level at the conduction edge.", "The film doesn't go back once this defect is undone, so its changes include a lasting rearrangement."], "nuclei": [{"nucleus": "²H of atom 168", "is": "a hydroxyl's H", "neighbours_(and_how_many_O_each_metal_has)": "nearest O at 1.006 and 1.66 Å; its O has Zn at 2.04 Å (4 O), In at 2.17 Å (5 O), In at 2.25 Å (6 O)", "C_Q_MHz": {"r²SCAN": 0.18, "LAK": 0.178, "HSE06": 0.18}, "η": {"r²SCAN": 0.03, "LAK": 0.03, "HSE06": 0.03}}, {"nucleus": "¹⁷O of atom 153", "is": "a hydroxyl's O", "neighbours_(and_how_many_O_each_metal_has)": "Zn at 2.04 Å (4 O), In at 2.17 Å (5 O), In at 2.25 Å (6 O); H at 1.006 Å", "from_the_defect_Å": 1.01, "in_the_perfect_film": "Zn at 2.07 Å (4 O), In at 2.13 Å (5 O), In at 2.17 Å (6 O), In at 2.18 Å (6 O)", "moved_from_there_Å": 0.25, "in_the_perfect_film_in_r²SCAN": {"C_Q_MHz": -2.19, "η": 0.98}, "C_Q_MHz": {"r²SCAN": -4.39, "LAK": -4.59, "HSE06": -4.44}, "η": {"r²SCAN": 0.53, "LAK": 0.48, "HSE06": 0.55}}, {"nucleus": "¹¹⁵In of atom 19", "is": "a metal with a share of the trapped electrons", "neighbours": "O at 2.06, 2.13 and 2.20 Å; nearest metal Zn at 2.56 Å", "from_the_defect_Å": 2.83, "in_the_perfect_film": "O at 2.08, 2.09, 2.11, 2.12 and 2.13 Å; nearest metal In at 2.95 Å", "moved_from_there_Å": 1.22, "s_electrons_gained_in_r²SCAN": 0.2, "in_the_perfect_film_in_r²SCAN": {"C_Q_MHz": 174, "η": 0.83}, "C_Q_MHz": {"r²SCAN": -422, "LAK": -433, "HSE06": -453}, "η": {"r²SCAN": 0.55, "LAK": 0.51, "HSE06": 0.53}}, {"nucleus": "⁶⁷Zn of atom 71", "is": "a metal with a share of the trapped electrons", "neighbours": "O at 1.97, 1.97 and 2.03 Å; nearest metal In at 2.56 Å", "from_the_defect_Å": 4.59, "in_the_perfect_film": "O at 1.91, 1.97, 2.02 and 2.03 Å; nearest metal In at 2.94 Å", "moved_from_there_Å": 0.29, "s_electrons_gained_in_r²SCAN": 0.06, "in_the_perfect_film_in_r²SCAN": {"C_Q_MHz": -17.5, "η": 0.58}, "C_Q_MHz": {"r²SCAN": 17.7, "LAK": 18.4, "HSE06": 18.6}, "η": {"r²SCAN": 0.12, "LAK": 0.07, "HSE06": 0.08}}], "other_atoms_within_4_Å": {"columns": "the atom (and its neighbours), its distance from the defect in Å, C_Q in MHz in the perfect film in r²SCAN, the same here in r²SCAN, LAK and HSE06, and η here in r²SCAN", "rows": ["O 80 (In2Zn) 1.66 5.64 -3.94 -3.72 -4.15 0.72", "Zn 66 (4 O) 2.67 19.1 16.3 16.7 16.8 0.93", "O 122 (In2Zn2, was In3Zn) 2.74 2.36 -1.74 1.64 -1.87 0.99", "In 22 (6 O) 2.80 -292 -300 -299 -318 0.63", "In 27 (5 O, was 6 O) 2.83 105 188 186 198 0.60", "Zn 49 (5 O, was 4 O) 2.86 -7.3 -11.7 -12.0 -12.1 0.21", "In 30 (5 O) 3.00 -185 -162 -158 -173 0.52", "O 111 (InGaZn2) 3.16 -2.48 2.38 2.26 2.40 0.48", "O 97 (In2Zn) 3.17 4.13 4.31 3.97 4.59 0.26", "O 115 (InZn2, was In2Zn2) 3.23 3.99 4.03 3.66 4.21 0.93", "Zn 60 (5 O, was 4 O) 3.30 17.8 17.0 17.4 17.3 0.30", "O 114 (In3Zn) 3.37 2.32 2.84 2.66 2.93 0.73", "O 113 (In2Zn2) 3.43 2.54 -2.04 -1.97 -2.09 0.96", "O 159 (In2Zn) 3.50 4.03 5.16 4.82 5.40 0.35", "O 139 (In3) 3.58 -4.98 4.82 4.31 5.10 0.42", "O 164 (In4) 3.61 2.60 1.90 1.75 2.03 0.53", "O 143 (In4) 3.65 2.14 2.09 1.97 2.23 0.57", "In 17 (5 O) 3.74 232 301 297 315 0.24", "O 83 (In3Zn, was In2Zn2) 3.86 1.99 2.62 2.49 2.75 0.43"]}, "run_times": ["r²SCAN ground state, with core levels and field gradients, in VASP, 2 runs (168 to 169 atoms): 646 to 815 s each on 16 vCPUs (AMD EPYC).", "LAK ground state, with core levels and field gradients, in VASP (169 atoms): 873 s on 16 vCPUs (AMD EPYC).", "HSE06 ground state, with core levels and field gradients, in VASP (169 atoms): 3,059 s on 16 vCPUs (Intel Xeon)."]}